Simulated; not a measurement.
{"material": "amorphous SiO₂/largely crystalline HfO₂ with an oxide layer of 50% Ca and 50% Pb", "family": "dipole layers between amorphous silica and largely crystalline hafnia", "design": {"dopant": "Ca", "codopant": "Pb", "share": 50}, "added_cations_1e14_per_cm2": {"Ca": 3.63, "Pb": 3.63}, "method": "Learned potentials made this structure. NEP89 quenched the two films, and PET-MAD relaxed them, and then, with every mass set to 25 u, melted the middle of the stack at 5000 K, held it at 3200 K for 4.5 ps, cooled it to 1400 K in 9 ps and then to 100 K, and relaxed it. r²SCAN at 500 eV (PAW, Γ point, dipole correction) then relaxed it for up to 12 steps, towards 0.12 eV/Å. Atoms tagged 0 stayed where the potentials put them, and those tagged 2 moved as one body. The undoped stacks' and crystalline oxides' values were calculated beforehand in the DFT code, with the same PAW files. A threshold shift is the vacuum step of a blank, which is the same stack with a layer of HfO₂, less this stack's.", "check_against_measurements": "This method missed its check: for six elements, differences between mean shifts were 0.32 V off, where 0.25 was allowed and predicting no change gives 0.44. That supports a large change's direction, and not its size. The other quantities are unchecked. No measured shift was compared for Ca. No measured shift was compared for Pb.", "limits": "There is no silicon channel, gate metal or fixed charge, and the layer was put at the interface by hand. The potentials have no explicit long-range electrostatics. PET-MAD's energies favour large dipoles more than r²SCAN's do, so it probably exaggerates differences between layers. The slab's free faces can set its gap. The melt's height is fixed by an assumed volume for each oxide, which the added thickness mostly repeats.", "note": "This is one small glass. Its step scatters from glass to glass by 0.6 to 1.2 V, depending on the layer, so only the mean of many is a prediction. A state's shares are as the DFT code divides it among the atoms, and another division would give other shares.", "zero_of_the_shifts": "The blank only adds HfO₂ to HfO₂, which should shift nothing, yet its vacuum step lies 0.26 ± 0.05 V from that of the stack with no layer, for an unknown cause. So the zero of these shifts is unsure by about that much, and those from the blank were mostly more negative than the measured ones.", "threshold_shift_of_all_cells_V": {"mean": -0.841, "standard_error": 0.073, "cells": 128, "mean_from_the_stack_with_no_layer": -0.576}, "r2SCAN": {"vacuum_step_hafnia_less_silica_eV": -0.574, "slab_gap_eV": 4.017, "highest_filled_state_shares": {"Si": 0.02, "O": 0.77, "Hf": 0.01, "Ca": 0.01, "Pb": 0.19}, "lowest_empty_state_shares": {"Si": 0.01, "O": 0.42, "Hf": 0.14, "Ca": 0.05, "Pb": 0.37}, "threshold_shift_V": -0.047, "largest_force_left_eV_per_angstrom": 0.095, "dopants": {"Ca": {"effective_coordination_number": 4.84, "oxygen_bond_angstrom": 2.337, "share_of_its_oxygens_on_Si": 0.53, "share_of_its_oxygens_on_Hf": 0.68}, "Pb": {"effective_coordination_number": 3.66, "oxygen_bond_angstrom": 2.388, "share_of_its_oxygens_on_Si": 0.6, "share_of_its_oxygens_on_Hf": 0.47}}, "Si_O_Si_bridges": 41, "oxygens_on_one_Si": 14, "O_O_bonds": 0}, "structure_from_the_learned_potentials": {"cell_angstrom": [10.5, 10.5, 30.0], "elements": "Si O O Si Si O O O O Si O O O Si O Si O Si O O O O Si O Si Si Si Si O O Si O O O Si Si Si Si O O O O Si O O O Si O O O O O O O O Si O O O O O O O O O Si O Si O Si O Si O O O Hf O O Hf O Hf Hf Hf O O Hf Hf O Hf O O O Hf O Hf O O O O O Hf Hf O O Hf O Hf O O O O O O Hf Hf O O Hf O O O O O Hf O Hf O O O Hf O Hf O O O Hf Hf O O Hf O O O O Ca O Pb Pb Ca O Ca Pb O Pb O Ca O O O O", "tags": "0111101011101010110111000111001100110100100001010011111111011110001000012122112121212112222112111121222122111121111221221211222222122112121121211111111111111111", "positions_angstrom": [[6.169, 8.598, 8.853], [0.876, 10.063, 11.594], [9.943, 3.127, 10.216], [9.796, 9.907, 11.274], [8.117, 5.98, 12.124], [3.147, 6.063, 7.094], [3.628, 6.396, 11.152], [7.966, 6.501, 6.351], [5.401, 8.14, 10.183], [8.579, 8.576, 13.848], [8.928, 2.498, 14.634], [3.481, 0.656, 8.514], [6.13, 2.315, 13.098], [1.668, 5.991, 7.784], [8.897, 9.704, 12.631], [1.436, 3.488, 6.485], [2.037, 9.235, 13.718], [1.663, 0.01, 14.674], [7.749, 8.847, 9.045], [1.369, 9.98, 16.176], [5.007, 1.249, 10.525], [1.356, 7.398, 11.825], [9.06, 3.06, 6.831], [9.16, 4.525, 7.475], [2.323, 1.757, 8.702], [0.022, 4.022, 11.462], [5.786, 3.847, 12.742], [2.05, 6.279, 10.836], [2.502, 4.258, 5.472], [5.231, 5.897, 5.694], [8.616, 7.707, 9.778], [9.48, 5.18, 11.84], [0.892, 1.212, 9.223], [1.892, 6.64, 9.264], [4.497, 7.751, 11.464], [10.475, 2.469, 14.263], [6.396, 6.218, 6.838], [1.87, 8.906, 12.13], [6.425, 4.864, 7.775], [9.197, 1.808, 7.864], [8.328, 7.068, 13.304], [5.918, 7.503, 7.694], [6.14, 3.351, 7.198], [2.119, 2.193, 7.149], [5.834, 2.175, 8.268], [2.97, 2.811, 9.775], [3.899, 4.96, 6.121], [3.366, 9.03, 11.493], [10.445, 3.09, 5.89], [4.702, 3.563, 6.449], [6.161, 3.025, 18.314], [3.272, 1.913, 12.315], [1.415, 4.817, 11.141], [0.316, 3.142, 12.803], [5.211, 7.708, 12.856], [4.011, 2.496, 11.0], [4.89, 3.799, 11.351], [9.192, 0.627, 10.377], [7.493, 2.953, 6.316], [4.929, 4.522, 13.934], [7.738, 6.818, 10.798], [9.788, 8.499, 10.503], [0.786, 3.104, 15.529], [9.209, 6.753, 8.682], [0.376, 6.528, 6.864], [5.028, 0.92, 8.932], [0.433, 0.895, 14.111], [9.854, 1.72, 9.346], [5.696, 10.062, 8.432], [9.309, 6.097, 7.234], [1.32, 4.409, 7.845], [4.886, 3.917, 17.709], [7.342, 10.182, 22.71], [9.504, 6.731, 17.583], [2.088, 2.447, 24.476], [5.592, 3.818, 23.0], [1.526, 7.288, 16.647], [4.631, 8.459, 15.952], [3.844, 6.402, 24.103], [2.316, 9.258, 20.87], [2.092, 3.817, 23.003], [5.451, 1.117, 17.81], [9.091, 9.068, 23.003], [7.338, 7.509, 19.108], [5.595, 5.256, 24.527], [7.257, 2.951, 20.193], [2.966, 8.67, 17.016], [7.341, 7.656, 22.519], [0.344, 6.403, 24.103], [0.339, 7.655, 22.519], [9.092, 7.698, 24.476], [5.806, 9.041, 20.82], [6.601, 9.04, 16.423], [5.594, 0.007, 24.526], [3.65, 2.686, 20.425], [6.441, 0.645, 16.151], [9.915, 1.112, 19.746], [3.736, 4.031, 18.873], [2.089, 7.697, 24.478], [3.577, 7.996, 18.764], [2.091, 9.067, 23.004], [7.344, 6.403, 24.102], [3.837, 7.655, 22.52], [8.634, 4.35, 16.925], [0.342, 1.154, 24.101], [0.342, 10.181, 22.713], [0.498, 10.052, 20.24], [3.55, 0.023, 17.847], [1.986, 1.397, 19.981], [3.009, 0.916, 14.831], [0.338, 2.405, 22.517], [7.234, 9.252, 14.451], [4.232, 2.674, 16.802], [0.386, 2.784, 20.195], [7.622, 5.866, 17.65], [9.092, 0.006, 24.527], [3.836, 2.405, 22.517], [10.264, 8.411, 16.917], [0.344, 4.932, 22.714], [2.093, 0.006, 24.527], [2.036, 3.836, 20.938], [5.589, 2.448, 24.472], [8.426, 9.41, 17.569], [6.804, 6.54, 20.71], [2.095, 5.255, 24.528], [3.842, 1.154, 24.101], [9.089, 2.448, 24.472], [3.842, 4.931, 22.713], [5.59, 7.698, 24.475], [9.092, 3.819, 23.001], [9.091, 3.534, 20.875], [7.343, 1.154, 24.099], [3.841, 10.181, 22.713], [7.417, 4.968, 19.579], [5.522, 5.236, 17.074], [5.592, 9.069, 23.002], [4.106, 9.616, 19.855], [7.338, 2.407, 22.516], [5.526, 3.486, 20.962], [7.631, 9.575, 19.457], [9.093, 5.257, 24.527], [5.015, 6.206, 20.541], [7.343, 4.934, 22.711], [9.162, 9.203, 20.79], [0.377, 5.105, 16.911], [9.727, 8.587, 14.957], [4.564, 0.191, 13.188], [3.055, 3.264, 14.243], [2.079, 1.707, 17.338], [7.137, 7.146, 16.176], [5.463, 6.536, 14.755], [9.07, 2.267, 17.045], [5.847, 9.617, 18.285], [2.895, 6.402, 20.367], [7.012, 4.895, 12.512], [7.521, 0.999, 14.078], [7.257, 1.087, 19.303], [0.568, 3.334, 18.316], [0.714, 9.22, 18.526], [4.67, 1.081, 19.838]]}, "structure_after_r2SCAN": {"cell_angstrom": [10.5, 10.5, 30.0], "elements": "Si O O Si Si O O O O Si O O O Si O Si O Si O O O O Si O Si Si Si Si O O Si O O O Si Si Si Si O O O O Si O O O Si O O O O O O O O Si O O O O O O O O O Si O Si O Si O Si O O O Hf O O Hf O Hf Hf Hf O O Hf Hf O Hf O O O Hf O Hf O O O O O Hf Hf O O Hf O Hf O O O O O O Hf Hf O O Hf O O O O O Hf O Hf O O O Hf O Hf O O O Hf Hf O O Hf O O O O Ca O Pb Pb Ca O Ca Pb O Pb O Ca O O O O", "tags": "0111101011101010110111000111001100110100100001010011111111011110001000012122112121212112222112111121222122111121111221221211222222122112121121211111111111111111", "positions_angstrom": [[6.169, 8.598, 8.853], [0.904, 10.067, 11.555], [9.95, 3.135, 10.208], [9.822, 9.906, 11.257], [8.146, 6.016, 12.117], [3.147, 6.063, 7.094], [3.646, 6.413, 11.141], [7.966, 6.501, 6.351], [5.401, 8.156, 10.181], [8.586, 8.627, 13.846], [8.93, 2.586, 14.617], [3.481, 0.656, 8.514], [6.112, 2.372, 13.09], [1.668, 5.991, 7.784], [8.934, 9.727, 12.617], [1.436, 3.488, 6.485], [2.005, 9.289, 13.721], [1.657, 0.099, 14.643], [7.749, 8.847, 9.045], [1.348, 10.112, 16.154], [5.005, 1.271, 10.519], [1.382, 7.407, 11.84], [9.06, 3.06, 6.831], [9.16, 4.525, 7.475], [2.323, 1.757, 8.702], [0.036, 4.062, 11.433], [5.804, 3.908, 12.702], [2.069, 6.293, 10.837], [2.502, 4.258, 5.472], [5.231, 5.897, 5.694], [8.617, 7.712, 9.777], [9.522, 5.258, 11.768], [0.892, 1.212, 9.223], [1.892, 6.64, 9.264], [4.518, 7.762, 11.474], [10.475, 2.548, 14.248], [6.396, 6.218, 6.838], [1.889, 8.922, 12.137], [6.425, 4.864, 7.775], [9.197, 1.808, 7.864], [8.367, 7.109, 13.298], [5.918, 7.503, 7.694], [6.14, 3.351, 7.198], [2.119, 2.193, 7.149], [5.834, 2.175, 8.268], [2.993, 2.83, 9.74], [3.899, 4.96, 6.121], [3.39, 9.037, 11.524], [10.445, 3.09, 5.89], [4.702, 3.563, 6.449], [6.124, 3.218, 18.253], [3.296, 2.024, 12.302], [1.447, 4.824, 11.121], [0.308, 3.216, 12.792], [5.257, 7.689, 12.849], [4.038, 2.552, 10.971], [4.96, 3.841, 11.276], [9.199, 0.622, 10.368], [7.493, 2.953, 6.316], [4.929, 4.616, 13.854], [7.724, 6.843, 10.796], [9.802, 8.495, 10.49], [0.788, 3.177, 15.512], [9.209, 6.753, 8.682], [0.376, 6.528, 6.864], [5.028, 0.92, 8.932], [0.432, 0.976, 14.063], [9.854, 1.72, 9.346], [5.696, 10.062, 8.432], [9.309, 6.097, 7.234], [1.32, 4.409, 7.845], [4.847, 4.11, 17.669], [7.302, 10.43, 22.673], [9.489, 6.893, 17.616], [2.048, 2.695, 24.438], [5.553, 4.066, 22.963], [1.5, 7.451, 16.673], [4.606, 8.581, 15.925], [3.804, 6.65, 24.066], [2.271, 9.51, 20.837], [2.052, 4.065, 22.965], [5.41, 1.304, 17.747], [9.052, 9.316, 22.966], [7.295, 7.7, 19.083], [5.555, 5.504, 24.489], [7.218, 3.136, 20.157], [2.953, 8.822, 16.991], [7.301, 7.904, 22.481], [0.304, 6.651, 24.066], [0.299, 7.903, 22.481], [9.052, 7.946, 24.439], [5.766, 9.333, 20.778], [6.566, 9.199, 16.394], [5.554, 0.255, 24.488], [3.614, 2.919, 20.385], [6.378, 0.794, 16.076], [9.848, 1.345, 19.753], [3.736, 4.292, 18.856], [2.049, 7.945, 24.441], [3.556, 8.189, 18.758], [2.051, 9.315, 22.967], [7.304, 6.651, 24.065], [3.797, 7.903, 22.482], [8.606, 4.559, 16.819], [0.302, 1.402, 24.063], [0.302, 10.429, 22.675], [0.436, 10.28, 20.229], [3.503, 0.19, 17.81], [1.936, 1.638, 19.928], [3.014, 0.986, 14.778], [0.298, 2.653, 22.479], [7.247, 9.344, 14.423], [4.153, 2.862, 16.794], [0.336, 3.017, 20.168], [7.611, 6.052, 17.626], [9.052, 0.254, 24.489], [3.796, 2.653, 22.48], [10.227, 8.578, 16.942], [0.304, 5.18, 22.676], [2.053, 0.254, 24.49], [1.999, 4.068, 20.897], [5.55, 2.696, 24.434], [8.384, 9.584, 17.534], [6.848, 6.709, 20.701], [2.055, 5.503, 24.49], [3.803, 1.402, 24.064], [9.049, 2.696, 24.435], [3.802, 5.18, 22.676], [5.55, 7.946, 24.437], [9.052, 4.067, 22.963], [9.044, 3.775, 20.843], [7.303, 1.403, 24.062], [3.802, 10.429, 22.676], [7.373, 5.142, 19.518], [5.475, 5.412, 16.993], [5.552, 9.317, 22.965], [4.056, 9.853, 19.812], [7.298, 2.655, 22.478], [5.499, 3.687, 20.921], [7.56, 9.779, 19.439], [9.053, 5.505, 24.489], [5.054, 6.424, 20.615], [7.303, 5.182, 22.673], [9.102, 9.426, 20.765], [0.344, 5.278, 16.846], [9.728, 8.652, 14.96], [4.578, 0.289, 13.175], [3.075, 3.354, 14.261], [1.982, 1.844, 17.362], [7.119, 7.312, 16.149], [5.429, 6.604, 14.797], [8.997, 2.47, 17.025], [5.804, 9.812, 18.24], [2.92, 6.615, 20.364], [7.09, 4.884, 12.5], [7.542, 1.073, 14.039], [7.201, 1.286, 19.24], [0.482, 3.53, 18.274], [0.648, 9.456, 18.517], [4.609, 1.317, 19.764]]}, "run_times": ["melt and quench of 2 cells with the learned potential PET-MAD, 64 runs (160 atoms): 2,418 to 5,605 s each on 4 vCPUs (AMD EPYC, Intel Xeon).", "r²SCAN relaxation, 128 runs (160 atoms): 101 to 1,026 s each on 16 vCPUs (AMD EPYC, Intel Xeon).", "HSE06 single point, 4 runs (160 atoms): 413 to 654 s each on 16 vCPUs (AMD EPYC)."]}